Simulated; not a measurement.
{"property": "how strain changes a hop's barrier", "host": "β-Ga2O3", "formula": "Ga2O3", "defect": "C on a site of O paired with a vacancy of O", "symbol": "C_O–v_O", "method": "Plane-wave PAW DFT, in a supercell of 170 sites with one k-point away from Γ, Gaussian smearing of 0.01 eV and no symmetry, at 0 K and without vibrations, dispersion or spin–orbit coupling. The starts are the lowest form and the highest saddle of the lowest path for long-range travel that a search with elastic bands had found in r²SCAN, without strain and with an older build. That path keeps the vacancy within 4.5 Å of the guest. r²SCAN relaxed the atoms to 0.005 eV/Å without strain, and to 0.01 at each strain of the series. The saddle, to twice those forces, came from a minimum-mode search that tested its curvature and order once but not its ends, and was mostly followed by relaxations across that mode and our own Newton steps along it. HSE06 and PBEsol each moved the atoms again, without strain. Each method has its own lattice and elastic constants, and its cutoff's middle is 570 eV in r²SCAN, 510 eV in HSE06 and 510 eV in PBEsol. Each relaxed cell was searched for lower electronic states. A strained one starts from the unstrained structure and magnetic order, so another form may come lower under strain. Dipoles come from the stress less the perfect supercell's, averaged over the defect's own symmetry.", "known_error": "This kind missed its check against measurements. The main methods missed five measured migration volumes, all small, by 93% of their mean size on average. Only one was in a host with a gap, germanium, where r²SCAN has the right sign but over twice the size. No saddle's anisotropy was checked. A migration volume can depend on the supercell's size, mostly in oxides and Ge. In r²SCAN a larger supercell changed 13 of 77 migration volumes by over 10% and 0.5 Å³, with a median of 19% among those. Ten of them were among the 32 in oxides, and two among the five in Ge.", "definitions": "Strain and stress are positive in tension. The conventional cell's a lies along x and its b in the plane of x and y, and tensors are listed as xx, yy, zz, yz, xz and xy. The elastic dipole is minus the formation energy's slope in the strain, with the atoms' chemical potentials fixed. The relaxation volume is that energy's slope in the pressure, where 1 Å³ is 6.24 meV/GPa. It's the crystal's change of volume at a fixed number of sites. An atom's listed neighbours are only its nearest, and may leave out bonds that are over about a tenth longer. So these volumes and the series leave out the new site that a vacancy's atom may take elsewhere, which its formation volume and enthalpy would include. The barrier is the saddle's energy over the lowest form's, which needn't lie beside it, and leaves out the defect's formation. The migration dipole is the saddle's less the mean over the lowest form's orientations, and a positive migration volume means that pressure raises the barrier. Under biaxial strain the crystal is a film on the named plane with a free face, and under uniaxial stress a bar along the named direction with free sides, both by linear elasticity.", "notes": ["Another saddle on the path lay within 0.15 eV of this one, and could become the highest under strain.", "Another form lay within 0.15 eV of the lowest, and could fall below it under strain.", "Another path's top lay within 0.15 eV of this saddle, and could come lower under strain.", "This charge needn't be the stable one at a given Fermi level.", "Without strain, one such path runs only along one line, or any equivalent one, and the search found none as low that spreads further."], "host_crystal": {"space_group": "C2/m", "a_b_c_Å": {"r²SCAN": [12.256, 3.04, 5.809], "HSE06": [12.279, 3.042, 5.808], "PBEsol": [12.279, 3.047, 5.81]}, "β_in_r²SCAN_degrees": 103.8, "volume_per_atom_Å3": {"r²SCAN": 10.51, "HSE06": 10.53, "PBEsol": 10.56}, "bulk_modulus_GPa": {"r²SCAN": 181, "HSE06": 181, "PBEsol": 168}, "elastic_constants_in_r²SCAN_GPa": {"C11": 243, "C12": 126, "C13": 138, "C15": -20, "C22": 355, "C23": 84, "C25": 13, "C33": 355, "C35": 9, "C44": 55, "C46": 19, "C55": 74, "C66": 99}, "band_gap_eV": {"r²SCAN": 3.02, "HSE06": 4.19, "PBEsol": 2.23}, "gap_under_pressure_meV_per_GPa": {"r²SCAN": 45.0, "HSE06": 46.3, "PBEsol": 45.6}}, "lowest_form": {"charge": 0, "net_spin_μB": 0, "structure_in_r²SCAN": {"point_group_within_0.1_Å": "m", "in_words": "One C has 4 Ga at 1.92 to 1.96 Å, and lies 0.22 Å from a site of O, which in the perfect crystal has 4 neighbours at a mean 2.01 Å. One Ga lies between the sites, with 3 O at 1.80 to 1.81 Å. A site of Ga, which in the perfect crystal has 4 neighbours at a mean 1.84 Å, is empty, with 3 O at 1.83 to 1.95 Å from its middle. A site of O, which in the perfect crystal has 3 neighbours at a mean 1.91 Å, is empty, with 2 Ga at 2.17 to 2.18 Å from its middle.", "nearest_atoms_Å": ["Ga -0.43 -0.02 -2.22", "C 0.00 0.01 2.90", "O -1.07 -1.50 -1.43", "O 1.34 0.01 -2.62", "O -1.06 1.49 -1.46", "Ga -0.01 1.64 1.89", "Ga 0.01 -1.64 1.91", "Ga -1.35 0.01 4.29", "Ga 1.75 0.01 3.79"]}, "Bader_charges_and_volumes_in_r²SCAN": "C -1.56 e and 14.1 Å³; Ga +1.94 e and 8.5 Å³; the perfect host's Ga +1.99 e and 7.7 Å³; the perfect host's O -1.33 e and 12.4 Å³", "elastic_dipole_eV": {"r²SCAN": [13.2, 9.8, 9.8, 0.0, 0.0, 0.0], "HSE06": [13.7, 10.0, 10.5, 0.0, 0.1, 0.0], "PBEsol": [12.0, 8.2, 9.1, 0.0, -0.2, 0.0]}, "relaxation_volume_Å3": {"r²SCAN": 10.0, "HSE06": 10.4, "PBEsol": 9.7}}, "saddle": {"charge": 0, "net_spin_μB": 0, "structure_in_r²SCAN": {"point_group_within_0.1_Å": "1", "in_words": "One C has 3 Ga at 1.91 to 2.03 Å and 1 Ga at 2.20 Å, and lies 0.51 Å from a site of O, which in the perfect crystal has 3 neighbours at a mean 1.91 Å. One O lies between the sites, with 2 Ga at 1.88 to 1.99 Å. A site of O, which in the perfect crystal has 3 neighbours at a mean 1.91 Å, is empty, with 1 Ga at 1.77 Å and 2 Ga at 2.20 to 2.23 Å from its middle. A site of O, which in the perfect crystal has 3 neighbours at a mean 1.91 Å, is empty, with 1 Ga at 1.69 Å and 2 Ga at 2.17 to 2.25 Å from its middle. The host's other largest moves are Ga by 0.64 Å, Ga by 0.31 Å and O by 0.30 Å.", "nearest_atoms_Å": ["O 0.22 0.88 -0.18", "C -0.55 -1.72 0.51", "Ga 1.22 -0.48 0.89", "Ga -1.27 1.09 -1.31", "Ga -1.37 -1.83 -1.21", "Ga -1.45 -0.53 1.82", "Ga -1.24 -3.35 1.53", "Ga 1.69 1.40 -2.04", "Ga -1.44 2.85 1.82", "Ga 1.77 -2.05 -2.18", "O 0.49 -0.29 2.59"]}, "Bader_charges_and_volumes_in_r²SCAN": "C -1.55 e and 14.1 Å³; O -1.33 e and 14.0 Å³", "elastic_dipole_eV": {"r²SCAN": [-12.1, 5.6, 18.4, -0.4, -6.7, 0.3], "HSE06": [-12.0, 5.4, 19.8, -0.1, -7.3, 0.3], "PBEsol": [-11.7, 4.7, 16.4, -0.5, -6.3, 0.0]}, "relaxation_volume_Å3": {"r²SCAN": 0.8, "HSE06": 1.4, "PBEsol": 0.0}}, "hop": {"largest_moves_between_its_ends": "O by (-1.5, 0.8, 1.1) Å", "barrier_eV": {"r²SCAN": 2.77, "HSE06": 2.92, "PBEsol": 2.57}, "migration_dipole_eV": {"r²SCAN": [-25.3, -4.1, 8.6, -0.4, -6.8, 0.3], "HSE06": [-25.6, -4.6, 9.3, -0.1, -7.3, 0.3], "PBEsol": [-23.7, -3.6, 7.4, -0.5, -6.1, 0.0]}, "migration_volume_Å3": {"r²SCAN": -9.2, "HSE06": -9.1, "PBEsol": -9.7}, "slopes_of_the_barrier": {"meV_per_%_of_biaxial_strain": {"(0 0 1)": {"r²SCAN": 358, "HSE06": 368, "PBEsol": 330}}, "meV_per_%_of_strain_under_uniaxial_stress": {"[1 0 0]": {"r²SCAN": 293, "HSE06": 297, "PBEsol": 273}}}, "classical_rates_with_an_assumed_prefactor_of_1e13_per_s": {"at_400_°C": {"log10_of_hops_per_s": {"r²SCAN": -7.7, "HSE06": -8.9, "PBEsol": -6.2}, "factor_at_1_GPa_of_pressure": {"r²SCAN": 2.7, "HSE06": 2.6, "PBEsol": 2.8}, "range_of_the_methods_in_decades": 2.6}, "at_1000_°C": {"log10_of_hops_per_s": {"r²SCAN": 2.0, "HSE06": 1.4, "PBEsol": 2.8}, "factor_at_1_GPa_of_pressure": {"r²SCAN": 1.7, "HSE06": 1.7, "PBEsol": 1.7}, "range_of_the_methods_in_decades": 1.4}}}, "agreement_of_the_methods": "Each of the defect's volumes and slopes has 3 methods. Of the 5 that aren't close to zero, they agree on every sign, and their range is a median 8% of the largest size.", "series_in_r²SCAN": {"hydrostatic_pressure": {"volume_change_%": [-1.5, 0.0, 1.5], "pressure_GPa": [2.8, 0.0, -2.63], "lowest_form": {"change_in_formation_energy_meV": [164, 0, -175], "mean_distance_from_C_to_its_4_nearest_Ga_Å": [1.926, 1.936, 1.946], "mean_distance_from_an_empty_site_of_O_to_its_neighbours_less_any_that_has_left_its_site_Å": [2.16, 2.175, 2.191]}, "saddle": {"change_in_formation_energy_meV": [5, 0, -24], "mean_distance_from_C_to_its_3_nearest_Ga_Å": [1.97, 1.975, 1.98], "mean_distance_from_an_empty_site_of_O_to_its_neighbours_less_any_that_has_left_its_site_Å": [2.035, 2.052, 2.069]}, "barrier_eV": [2.611, 2.77, 2.921]}, "biaxial_strain_on_(0 0 1)": {"strain_%": [-2.0, -1.0, 0.0, 1.0, 2.0], "stress_GPa": [-6.97, -3.54, 0.0, 3.55, 7.05], "volume_change_per_unit_strain": 1.37, "lowest_form": {"change_in_formation_energy_meV": [282, 154, 0, -183, -393], "mean_distance_from_C_to_its_4_nearest_Ga_Å": [1.915, 1.925, 1.936, 1.948, 1.96], "mean_distance_from_an_empty_site_of_O_to_its_neighbours_less_any_that_has_left_its_site_Å": [2.155, 2.164, 2.175, 2.188, 2.2]}, "saddle": {"change_in_formation_energy_meV": [-422, -201, 0, 177, 325], "mean_distance_from_C_to_its_3_nearest_Ga_Å": [1.977, 1.975, 1.975, 1.976, 1.976], "mean_distance_from_an_empty_site_of_O_to_its_neighbours_less_any_that_has_left_its_site_Å": [2.05, 2.05, 2.052, 2.055, 2.06]}, "barrier_eV": [2.066, 2.415, 2.77, 3.13, 3.487]}, "uniaxial_stress_along_[1 0 0]": {"strain_%": [-1.0, 0.0, 1.0], "stress_GPa": [-1.54, 0.0, 1.56], "volume_change_per_unit_strain": 0.38, "lowest_form": {"change_in_formation_energy_meV": [65, 0, -77], "mean_distance_from_C_to_its_4_nearest_Ga_Å": [1.935, 1.936, 1.938], "mean_distance_from_an_empty_site_of_O_to_its_neighbours_less_any_that_has_left_its_site_Å": [2.182, 2.175, 2.17]}, "saddle": {"change_in_formation_energy_meV": [-224, 0, 217], "mean_distance_from_C_to_its_3_nearest_Ga_Å": [1.977, 1.975, 1.973], "mean_distance_from_an_empty_site_of_O_to_its_neighbours_less_any_that_has_left_its_site_Å": [2.061, 2.052, 2.044]}, "barrier_eV": [2.48, 2.77, 3.064]}}, "run_times": ["r²SCAN relaxation and search for lower states of the perfect supercell, in the DFT code (170 atoms): 139 s on 8 vCPUs (AMD EPYC).", "r²SCAN relaxation and search for lower states, in the DFT code (169 atoms): 146 s on 8 vCPUs (AMD EPYC).", "r²SCAN relaxations and searches for lower states under strain of the perfect supercell, in the DFT code, 3 runs (170 atoms): 254 to 506 s each on 8 vCPUs (AMD EPYC).", "r²SCAN relaxations and searches for lower states under strain, in the DFT code (169 atoms): 1,388 s on 8 vCPUs (AMD EPYC).", "r²SCAN saddle search and search for lower states, in the DFT code (169 atoms): 1,261 s on 8 vCPUs (AMD EPYC).", "r²SCAN saddle searches and searches for lower states under strain, in the DFT code (169 atoms): 1,531 s on 8 vCPUs (AMD EPYC).", "HSE06 relaxation and search for lower states of the perfect supercell, in the DFT code (170 atoms): 29 s on one H200.", "HSE06 relaxation and search for lower states, in the DFT code (169 atoms): 28 s on one H200.", "HSE06 saddle search and search for lower states, in the DFT code (169 atoms): 27 s on one H200.", "PBEsol relaxation and search for lower states of the perfect supercell, in the DFT code (170 atoms): 99 s on 8 vCPUs (AMD EPYC).", "PBEsol relaxation and search for lower states, in the DFT code (169 atoms): 116 s on 8 vCPUs (AMD EPYC).", "PBEsol saddle search and search for lower states, in the DFT code (169 atoms): 117 s on 8 vCPUs (AMD EPYC)."]}